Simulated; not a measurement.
{"formula": "SnO2", "crystal": "SnO2", "space_group": "P4_2/mnm", "property": "how much a point defect lowers the lattice thermal conductivity", "of": {"defect": "Ge on Sn's site", "site": "2a (0, 0, 0)", "charge": 0, "unpaired_electrons": 0, "guest's_distance_from_that_site_in_r²SCAN_Å": 0.0, "masses_amu": {"Ge": 72.6, "Sn": 118.7}, "1e20_per_cm3_as_percent_of_the_atoms": 0.12}, "series": ["Defects on Sn's site in SnO2, at a charge of 0, as scatterers of heat", "Ge on Sn's site in SnO2, at each charge, as a scatterer of heat", "Ge on Sn's site in different crystals, at a charge of 0, as a scatterer of heat"], "method": {"programs": "VASP 6.6.1 for the forces, phono3py 4.13 for three-phonon scattering and the Boltzmann equation, FourPhonon 1.3 for four-phonon scattering, and our own scripts for the sum over the three lowest branches, isotope scattering (by Tamura's formula), relaxations, force constants and T-matrix", "steps": ["The defect's spin and starting structure were taken from a separate search of ours in VASP, among several structures. By that search's energies in r²SCAN, set against HSE06's band edges, this is its stable charge for Fermi levels from 0.35 to 2.85 eV above the valence-band top, in a gap of 2.85 eV.", "It was relaxed in r²SCAN in supercells of 72 and 192 sites, and from r²SCAN's structure in HSE06 and in PBEsol in 72, each at that method's own lattice constants. Its distances and stretching constants are given for the large supercell in r²SCAN, and for the small one in the other two.", "In each of those, force constants were calculated for the guest and its first neighbours, and for any far-moved or spin-bearing atoms and their neighbours, by moves of ±0.02 Å, with symmetry used for equivalent atoms. In r²SCAN's small supercell that was done for the nearest 9 atoms, out to about the second neighbours, and every method takes the outer ones' part from there. HSE06 and PBEsol take the change from the small supercell to the large one from r²SCAN. Further out, to about 9 Å, the change in the force constants comes from the defect's strain and the pure crystal's third-order constants.", "Each phonon's rate of scattering is the T-matrix's, which holds to all orders for one defect in an endless crystal (after Mingo and others, 2010). It's averaged over the defect's orientations, multiplied by the concentration, and added to the phonon's other rates. A rate that is given for a frequency is a weighted mean over the phonons within about 12% of it, each scaled to it as the fourth power (or within about 20% and as the square, for the pure crystal's). So near a sharp resonance it can be far from the rate at that very frequency. Mass and bonds interfere, so their separate parts don't add up to the whole. A resonance here is a frequency at which one scattering channel's phase shift rises through an odd multiple of π/2, where that channel scatters as strongly as it can. It may be sharp or very broad, and is counted only if the shift goes on by at least 0.1π before it falls back. The shifts are found with the crystal's spectrum smoothed over about 0.2% of its highest frequency, so a resonance that needs a sharper feature of that spectrum, such as a flat band's edge, isn't counted. In 200 tests on coarser grids of frequencies and wavevectors, 96% gave the same result within 3%. In the others the lowest resonance moved by up to 60%, or was found on only one grid.", "The pure crystal was relaxed in each method, at 0 K and with no thermal expansion. HSE06's was relaxed in r²SCAN with the hybrid's change in the forces and stress added, as found in a supercell of 72 atoms.", "Its harmonic force constants come from moving each atom by ±0.02 Å, in r²SCAN in a supercell of 192 atoms. HSE06's and PBEsol's are those, plus the method's own difference from r²SCAN in 72 atoms. Each supercell has one k-point, away from Γ, and a cutoff of 420 eV. The dipoles' long-range part has VASP's Born charges in PBEsol, and the electronic permittivity in r²SCAN from our DFT code. It's multiplied by 1.06 in HSE06 and 0.89 in PBEsol, as fitted to their distant force constants.", "Its third- and fourth-order constants were fitted to the forces in small, randomly shaken supercells, in r²SCAN and in PBEsol. HSE06 has no fit of its own. It takes r²SCAN's, with the third order multiplied by 1.00, the ratio of the two methods' cubic forces in one shaken supercell.", "The conductivity is the lattice's alone, with three-phonon, four-phonon and natural isotope scattering, and is a mean over directions unless one is named. Relaxation times were summed over a mesh of 7,225 wavevectors, except in the three lowest branches, which our own script summed over 6,000 distinct ones that crowd towards Γ. There the three- and four-phonon rates are interpolated, with the three-phonon ones near Γ calculated on meshes two and four times as fine. For longer waves than were calculated, both are taken to fall as the square of the frequency. What the full solution of the Boltzmann equation adds to the relaxation times' result was taken from a mesh of 1,053 wavevectors, and the tunnelling between branches was added."], "known_error": "This method missed our pass mark against measurements at 300 K. For 11 impurities that give few free carriers, r²SCAN's added thermal resistivity is typically off by a factor of 1.6, either way, where the mark was 1.5. The worst three are off by 2.5 to 3, and the conductivity itself typically by 22%. Of 21 pairs of their samples that differ clearly, 15 are in the right order. A twelfth impurity gave no result. No oxide is in that check. The change in the force constants is cut off beyond the nearest atoms, in every method alike. Against r²SCAN's own forces for a frozen sound wave, on ten dopants, that put the bonds' part of the scattering off by about 10% in the middle of the acoustic band, and by a typical factor of 1.5 (2.7 at worst) at the lowest frequencies tested, either way. Against published calculations of 12 defects, r²SCAN's added resistivity is within 40% for nine. For three shallow dopants it's about two to four times smaller than theirs, which we haven't explained."}, "results": {"r²SCAN": {"mean_conductivity_at_300_K_W_per_m_K": {"pure": 47.4, "1e17 per cm³": 47.4, "1e18 per cm³": 47.3, "1e19 per cm³": 46.9, "1e20 per cm³": 42.9, "1e21 per cm³": 28.1}, "defects_per_cm3_that_lower_it_by": {"a tenth": 1.1e+20, "half": "over 1e21"}, "with_1e20_defects_per_cm3": {"fall_at_300_K_percent": 9.5, "added_thermal_resistivity_at_300_K_m_K_per_kW": 2.2, "conductivity_at_300_K_with_part_of_the_scattering_W_per_m_K": {"the change of mass alone": 44.5, "the change of the bonds alone": 44.4}, "other_conductivities_W_per_m_K": {"across c, at 300 K": {"pure": 41.5, "with_defects": 37.8}, "along c, at 300 K": {"pure": 59.2, "with_defects": 53.0}, "at 200 K": {"pure": 80.8, "with_defects": 69.0}, "at 400 K": {"pure": 33.2, "with_defects": 30.9}, "at 600 K": {"pure": 20.8, "with_defects": 19.9}, "with boundaries that limit free paths to 20 nm, at 300 K": {"pure": 12.1, "with_defects": 11.2}, "with boundaries that limit free paths to 100 nm, at 300 K": {"pure": 23.9, "with_defects": 21.4}, "with boundaries that limit free paths to 1000 nm, at 300 K": {"pure": 37.8, "with_defects": 33.7}}, "below_which_half_of_the_heat_is_carried_by_relaxation_times_at_300_K": {"frequency_THz": {"pure": 3.1}, "free_path_nm": {"pure": 80}}, "mean_scattering_rates_of_phonons_at_300_K_per_ns": {"1.5 THz": {"by_the_defects": 0.31, "by_their_mass_alone": 0.12, "by_their_bonds_alone": 0.16, "in_the_pure_crystal": 15}, "2 THz": {"by_the_defects": 1.0, "by_their_mass_alone": 0.41, "by_their_bonds_alone": 0.49, "in_the_pure_crystal": 26}, "3 THz": {"by_the_defects": 7.0, "by_their_mass_alone": 2.9, "by_their_bonds_alone": 3.9, "in_the_pure_crystal": 52}, "4 THz": {"by_the_defects": 28, "by_their_mass_alone": 16, "by_their_bonds_alone": 15, "in_the_pure_crystal": 90}, "6 THz": {"by_the_defects": 41, "by_their_mass_alone": 28, "by_their_bonds_alone": 26, "in_the_pure_crystal": 170}, "8 THz": {"by_the_defects": 72, "by_their_mass_alone": 21, "by_their_bonds_alone": 68, "in_the_pure_crystal": 230}}}, "lowest_resonance": {"frequency_THz": 4.2}, "the_guest's_neighbours": [{"to": "4 O", "stretching_constant_eV_per_Å2": 4.6}, {"to": "2 O", "stretching_constant_eV_per_Å2": 3.2}], "Sn's_neighbours_in_the_pure_crystal": [{"to": "6 O", "distance_Å": 2.07, "stretching_constant_eV_per_Å2": 7.8}], "principal_stiffnesses_against_moving_that_atom_alone_eV_per_Å2": {"Ge": [18.0, 19.2, 28.0], "Sn in the pure crystal": [20.3, 25.1, 33.6]}}, "HSE06": {"mean_conductivity_at_300_K_W_per_m_K": {"pure": 47.9, "1e17 per cm³": 47.9, "1e18 per cm³": 47.9, "1e19 per cm³": 47.4, "1e20 per cm³": 43.6, "1e21 per cm³": 28.9}, "defects_per_cm3_that_lower_it_by": {"a tenth": 1.1e+20, "half": "over 1e21"}, "with_1e20_defects_per_cm3": {"fall_at_300_K_percent": 9.0, "added_thermal_resistivity_at_300_K_m_K_per_kW": 2.1, "conductivity_at_300_K_with_part_of_the_scattering_W_per_m_K": {"the change of mass alone": 45.1, "the change of the bonds alone": 45.1}, "other_conductivities_W_per_m_K": {"across c, at 300 K": {"pure": 41.7, "with_defects": 38.3}, "along c, at 300 K": {"pure": 60.4, "with_defects": 54.3}, "at 200 K": {"pure": 82.1, "with_defects": 70.6}, "at 400 K": {"pure": 33.6, "with_defects": 31.5}, "at 600 K": {"pure": 21.0, "with_defects": 20.2}, "with boundaries that limit free paths to 20 nm, at 300 K": {"pure": 12.4, "with_defects": 11.5}, "with boundaries that limit free paths to 100 nm, at 300 K": {"pure": 24.1, "with_defects": 21.8}, "with boundaries that limit free paths to 1000 nm, at 300 K": {"pure": 38.1, "with_defects": 34.2}}, "below_which_half_of_the_heat_is_carried_by_relaxation_times_at_300_K": {"frequency_THz": {"pure": 3.1}, "free_path_nm": {"pure": 83}}, "mean_scattering_rates_of_phonons_at_300_K_per_ns": {"1.5 THz": {"by_the_defects": 0.3, "by_their_mass_alone": 0.12, "by_their_bonds_alone": 0.15, "in_the_pure_crystal": 14}, "2 THz": {"by_the_defects": 1.0, "by_their_mass_alone": 0.41, "by_their_bonds_alone": 0.47, "in_the_pure_crystal": 25}, "3 THz": {"by_the_defects": 6.4, "by_their_mass_alone": 2.8, "by_their_bonds_alone": 3.3, "in_the_pure_crystal": 51}, "4 THz": {"by_the_defects": 27, "by_their_mass_alone": 16, "by_their_bonds_alone": 14, "in_the_pure_crystal": 90}, "6 THz": {"by_the_defects": 40, "by_their_mass_alone": 28, "by_their_bonds_alone": 26, "in_the_pure_crystal": 170}, "8 THz": {"by_the_defects": 63, "by_their_mass_alone": 19, "by_their_bonds_alone": 60, "in_the_pure_crystal": 220}}}, "lowest_resonance": {"frequency_THz": 4.2}, "the_guest's_neighbours": [{"to": "4 O"}, {"to": "2 O", "stretching_constant_eV_per_Å2": 2.9}], "Sn's_neighbours_in_the_pure_crystal": [{"to": "6 O", "distance_Å": 2.06, "stretching_constant_eV_per_Å2": 7.6}], "principal_stiffnesses_against_moving_that_atom_alone_eV_per_Å2": {"Ge": [17.8, 19.5, 28.4], "Sn in the pure crystal": [20.4, 24.5, 33.9]}}, "PBEsol": {"mean_conductivity_at_300_K_W_per_m_K": {"pure": 38.6, "1e17 per cm³": 38.6, "1e18 per cm³": 38.6, "1e19 per cm³": 38.2, "1e20 per cm³": 35.1, "1e21 per cm³": 23.4}, "defects_per_cm3_that_lower_it_by": {"a tenth": 1.1e+20, "half": "over 1e21"}, "with_1e20_defects_per_cm3": {"fall_at_300_K_percent": 9.1, "added_thermal_resistivity_at_300_K_m_K_per_kW": 2.6, "conductivity_at_300_K_with_part_of_the_scattering_W_per_m_K": {"the change of mass alone": 36.4, "the change of the bonds alone": 36.4}, "other_conductivities_W_per_m_K": {"across c, at 300 K": {"pure": 33.7, "with_defects": 30.9}, "along c, at 300 K": {"pure": 48.3, "with_defects": 43.4}, "at 200 K": {"pure": 65.4, "with_defects": 56.1}, "at 400 K": {"pure": 27.1, "with_defects": 25.3}, "at 600 K": {"pure": 16.9, "with_defects": 16.2}, "with boundaries that limit free paths to 20 nm, at 300 K": {"pure": 10.9, "with_defects": 10.1}, "with boundaries that limit free paths to 100 nm, at 300 K": {"pure": 20.7, "with_defects": 18.6}, "with boundaries that limit free paths to 1000 nm, at 300 K": {"pure": 31.4, "with_defects": 28.1}}, "below_which_half_of_the_heat_is_carried_by_relaxation_times_at_300_K": {"frequency_THz": {"pure": 3.0}, "free_path_nm": {"pure": 68}}, "mean_scattering_rates_of_phonons_at_300_K_per_ns": {"1.5 THz": {"by_the_defects": 0.38, "by_their_mass_alone": 0.14, "by_their_bonds_alone": 0.18, "in_the_pure_crystal": 19}, "2 THz": {"by_the_defects": 1.3, "by_their_mass_alone": 0.52, "by_their_bonds_alone": 0.63, "in_the_pure_crystal": 33}, "3 THz": {"by_the_defects": 13, "by_their_mass_alone": 4.6, "by_their_bonds_alone": 8.3, "in_the_pure_crystal": 65}, "4 THz": {"by_the_defects": 31, "by_their_mass_alone": 18, "by_their_bonds_alone": 13, "in_the_pure_crystal": 110}, "6 THz": {"by_the_defects": 31, "by_their_mass_alone": 18, "by_their_bonds_alone": 20, "in_the_pure_crystal": 170}, "8 THz": {"by_the_defects": 62, "by_their_mass_alone": 30, "by_their_bonds_alone": 48, "in_the_pure_crystal": 310}}}, "lowest_resonance": {"frequency_THz": 3.9}, "the_guest's_neighbours": [{"to": "4 O"}, {"to": "2 O", "distance_Å": 1.96, "stretching_constant_eV_per_Å2": 3.3}], "Sn's_neighbours_in_the_pure_crystal": [{"to": "6 O", "distance_Å": 2.07, "stretching_constant_eV_per_Å2": 7.3}], "principal_stiffnesses_against_moving_that_atom_alone_eV_per_Å2": {"Ge": [16.6, 17.8, 26.2], "Sn in the pure crystal": [18.6, 22.7, 31.2]}}}, "structure": {"host": {"cell_in_Å": {"r²SCAN": {"a": 4.765, "c": 3.207}, "HSE06": {"a": 4.756, "c": 3.194}, "PBEsol": {"a": 4.772, "c": 3.216}}, "sites_in_r²SCAN": [["Sn", "2a", 0.0, 0.0, 0.0], ["O", "4f", 0.3058, 0.3058, 0.0]], "starting_structure": "a measured one from the Crystallography Open Database"}, "the_guest's_place_in_r²SCAN_as_fractions_of_the_cell": [0.0, 0.0, 0.0], "nearby_atoms_in_r²SCAN_in_Å_from_the_guest_with_x_along_a_and_y_in_the_plane_of_a_and_b": [["Ge", 0.0, 0.0, 0.0], ["O", 0.89, -0.89, 1.48], ["O", -0.89, 0.89, 1.48], ["O", 0.89, -0.89, -1.48], ["O", -0.89, 0.89, -1.48], ["O", 1.38, 1.38, 0.0], ["O", -1.38, -1.38, 0.0], ["Sn", 0.0, 0.0, 3.14], ["Sn", 0.0, 0.0, -3.14]]}, "notes": {"on all the methods": ["These values are for this defect alone, spread at random, with no clusters or precipitates. The higher concentrations may be far more than the crystal can dissolve.", "Spin–orbit coupling is left out.", "In r²SCAN, the added resistivity at 1e20 per cm³ changes by 1.8% without the finest mesh of wavevectors, by relaxation times, and by 0.7% if the second neighbours' own force constants come from the strain alone.", "The pure crystal's own force constants and scattering rates were calculated once beforehand, in 563 core-hours, which the runs below leave out."]}, "run_times": ["r²SCAN relaxation in VASP (72 atoms): 448 s on 16 vCPUs (AMD EPYC).", "r²SCAN force constants in VASP (72 atoms): 1,923 s on 16 vCPUs (AMD EPYC).", "the change in the force constants, and the supercell's stability, 4 runs: 1 to 2 s each on 4 vCPUs (AMD EPYC).", "r²SCAN relaxation in VASP (192 atoms): 2,311 s on 32 vCPUs (AMD EPYC).", "r²SCAN force constants in VASP, 3 runs (192 atoms): 2,848 to 4,530 s each on 32 vCPUs (AMD EPYC, Intel Xeon).", "the T-matrix, and the Boltzmann equation in phono3py, 3 runs: 217 to 305 s each on 16 vCPUs (AMD EPYC, Intel Xeon).", "the scattering's phase shifts, for any resonances, 3 runs: 74 to 85 s each on 16 vCPUs (AMD EPYC).", "HSE06 relaxation in VASP (72 atoms): 605 s on 32 vCPUs (AMD EPYC).", "HSE06 force constants in VASP, 3 runs (72 atoms): 1,159 to 1,687 s each on 32 vCPUs (AMD EPYC, Intel Xeon).", "PBEsol relaxation in VASP (72 atoms): 156 s on 16 vCPUs (Intel Xeon).", "PBEsol force constants in VASP (72 atoms): 701 s on 16 vCPUs (AMD EPYC)."]}